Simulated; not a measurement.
{"material": "amorphous SiO₂/largely crystalline HfO₂ with an oxide layer of 50% Ce and 50% Nb", "family": "dipole layers between amorphous silica and largely crystalline hafnia", "design": {"dopant": "Nb", "codopant": "Ce", "share": 50}, "added_cations_1e14_per_cm2": {"Ce": 3.63, "Nb": 3.63}, "method": "Learned potentials made this structure. NEP89 quenched the two films, and PET-MAD relaxed them, and then, with every mass set to 25 u, melted the middle of the stack at 5000 K, held it at 3200 K for 4.5 ps, cooled it to 1400 K in 9 ps and then to 100 K, and relaxed it. r²SCAN at 500 eV (PAW, Γ point, dipole correction) then relaxed it for up to 12 steps, towards 0.12 eV/Å. Atoms tagged 0 stayed where the potentials put them, and those tagged 2 moved as one body. The undoped stacks' and crystalline oxides' values were calculated beforehand in the DFT code, with the same PAW files. A threshold shift is the vacuum step of a blank, which is the same stack with a layer of HfO₂, less this stack's.", "check_against_measurements": "This method missed its check: for six elements, differences between mean shifts were 0.32 V off, where 0.25 was allowed and predicting no change gives 0.44. That supports a large change's direction, and not its size. The other quantities are unchecked. No measured shift was compared for Ce. No measured shift was compared for Nb.", "limits": "There is no silicon channel, gate metal or fixed charge, and the layer was put at the interface by hand. The potentials have no explicit long-range electrostatics. PET-MAD's energies favour large dipoles more than r²SCAN's do, so it probably exaggerates differences between layers. The slab's free faces can set its gap. The melt's height is fixed by an assumed volume for each oxide, which the added thickness mostly repeats.", "note": "This is one small glass. Its step scatters from glass to glass by 0.6 to 1.2 V, depending on the layer, so only the mean of many is a prediction. A state's shares are as the DFT code divides it among the atoms, and another division would give other shares.", "zero_of_the_shifts": "The blank only adds HfO₂ to HfO₂, which should shift nothing, yet its vacuum step lies 0.26 ± 0.05 V from that of the stack with no layer, for an unknown cause. So the zero of these shifts is unsure by about that much, and those from the blank were mostly more negative than the measured ones.", "threshold_shift_of_all_cells_V": {"mean": -0.477, "standard_error": 0.052, "cells": 123, "mean_from_the_stack_with_no_layer": -0.204}, "r2SCAN": {"vacuum_step_hafnia_less_silica_eV": -0.967, "slab_gap_eV": 1.577, "highest_filled_state_shares": {"O": 0.95, "Si": 0.0, "Hf": 0.05, "Ce": 0.0, "Nb": 0.0}, "lowest_empty_state_shares": {"O": 0.04, "Si": 0.0, "Hf": 0.0, "Ce": 0.95, "Nb": 0.0}, "threshold_shift_V": -0.495, "largest_force_left_eV_per_angstrom": 0.108, "dopants": {"Ce": {"effective_coordination_number": 5.43, "oxygen_bond_angstrom": 2.239, "share_of_its_oxygens_on_Si": 0.1, "share_of_its_oxygens_on_Hf": 0.62}, "Nb": {"effective_coordination_number": 4.34, "oxygen_bond_angstrom": 1.89, "share_of_its_oxygens_on_Si": 0.39, "share_of_its_oxygens_on_Hf": 0.28}}, "Si_O_Si_bridges": 42, "oxygens_on_one_Si": 12, "O_O_bonds": 0}, "structure_from_the_learned_potentials": {"cell_angstrom": [10.5, 10.5, 30.0], "elements": "O Si O O O O O O O O O O O Si Si Si O O Si Si O O O O Si Si O Si Si O Si O Si O O O O Si O Si Si O O O Si O O O O O Si O O O O O O O Si O Si O Si O O Si Si Si Si O O O Hf O O Hf Hf O O O O O O O O O O O O Hf O O O Hf O Hf O O O O O O Hf O Hf O O Hf Hf Hf O O Hf O O O Hf Hf O O O O Hf O Hf Hf O Hf O Hf O Hf O O Hf Hf O O O Hf O O O Hf O O O O O O O Ce O O O O Nb Nb O Nb O Nb O Ce O O O O Ce Ce", "tags": "01100111000100001100110111110001100100111000001010010110000111100011001111121122222111212221111211212221112211212222112211212122112221122211121211111111111111111111111111", "positions_angstrom": [[9.02, 7.674, 6.32], [8.51, 6.651, 12.133], [3.327, 7.595, 10.844], [6.569, 7.898, 8.93], [5.704, 0.952, 7.972], [5.27, 8.01, 12.55], [9.397, 5.29, 12.226], [2.356, 2.011, 9.924], [7.184, 9.766, 6.382], [5.627, 4.313, 5.754], [6.888, 3.154, 7.639], [0.984, 3.431, 11.906], [9.786, 10.264, 6.28], [10.114, 6.482, 6.658], [3.222, 9.884, 6.6], [6.782, 3.162, 6.011], [9.425, 7.654, 13.026], [1.123, 8.375, 13.605], [4.653, 4.762, 7.02], [9.652, 3.538, 6.295], [5.634, 6.089, 10.633], [0.83, 7.319, 11.053], [3.261, 10.345, 8.152], [5.796, 2.053, 10.056], [7.362, 9.36, 15.961], [2.132, 6.653, 10.207], [2.083, 9.835, 10.408], [0.244, 8.37, 12.21], [9.175, 4.836, 8.917], [6.327, 1.685, 5.52], [5.993, 0.391, 6.448], [7.263, 10.142, 10.294], [3.422, 9.198, 11.119], [0.166, 2.249, 6.153], [3.303, 5.57, 6.595], [2.304, 3.708, 18.919], [5.41, 5.811, 7.986], [2.508, 6.942, 7.012], [2.631, 3.865, 14.311], [4.032, 3.877, 13.388], [7.786, 8.731, 9.646], [2.224, 7.022, 8.605], [3.272, 8.268, 6.52], [9.987, 6.098, 8.25], [8.67, 9.215, 6.811], [1.891, 0.118, 5.979], [8.352, 7.627, 10.763], [4.352, 3.371, 7.856], [5.158, 3.052, 14.169], [10.084, 5.055, 5.848], [0.534, 0.724, 6.683], [10.015, 4.245, 10.092], [1.067, 7.062, 6.301], [3.402, 9.698, 12.666], [4.562, 5.407, 13.015], [8.748, 9.251, 8.432], [8.274, 3.358, 5.439], [9.363, 3.619, 7.878], [5.638, 2.512, 8.445], [3.579, 3.245, 11.929], [5.912, 0.495, 10.664], [7.099, 6.238, 12.753], [9.936, 3.872, 11.635], [4.597, 10.316, 5.88], [0.81, 0.624, 8.312], [6.348, 6.304, 9.186], [2.311, 3.38, 10.922], [5.553, 6.44, 12.245], [2.168, 0.381, 9.202], [7.698, 5.417, 9.181], [8.96, 2.65, 11.948], [2.332, 5.007, 10.344], [7.559, 7.772, 19.051], [5.684, 8.604, 19.102], [2.048, 9.033, 18.856], [2.179, 0.852, 24.128], [3.99, 2.434, 19.307], [7.473, 9.003, 20.853], [3.928, 7.251, 24.56], [3.928, 10.058, 24.501], [7.427, 10.06, 24.508], [7.43, 2.002, 24.559], [3.929, 4.809, 24.506], [9.339, 6.46, 18.731], [3.957, 0.987, 20.773], [3.871, 3.709, 20.947], [9.169, 4.855, 22.552], [7.178, 3.066, 17.081], [9.178, 7.577, 22.745], [9.178, 0.855, 24.131], [5.677, 10.103, 22.547], [0.216, 1.747, 14.053], [6.429, 8.956, 14.662], [5.685, 10.247, 20.402], [0.479, 8.981, 20.944], [2.179, 6.103, 24.133], [8.844, 9.566, 15.126], [4.136, 6.208, 20.305], [9.168, 10.104, 22.547], [3.937, 8.804, 17.073], [7.426, 4.811, 24.514], [5.678, 4.855, 22.552], [5.68, 0.854, 24.132], [1.553, 1.875, 16.481], [7.402, 2.421, 19.1], [7.531, 6.358, 20.708], [3.928, 1.999, 24.558], [0.429, 3.44, 23.033], [2.25, 10.336, 20.451], [2.223, 5.099, 20.404], [2.176, 4.851, 22.55], [9.095, 1.29, 18.773], [3.93, 8.689, 23.03], [2.179, 2.324, 22.741], [5.679, 7.576, 22.747], [2.176, 10.1, 22.546], [3.761, 7.706, 18.844], [0.425, 7.712, 19.36], [0.426, 10.059, 24.498], [0.43, 7.251, 24.558], [2.519, 1.064, 18.706], [4.541, 3.059, 16.891], [0.429, 8.688, 23.029], [5.638, 1.219, 18.895], [7.429, 3.445, 23.036], [9.164, 10.42, 20.418], [7.43, 7.253, 24.561], [3.929, 3.44, 23.032], [0.414, 3.758, 20.796], [9.22, 5.114, 20.434], [0.43, 2.0, 24.558], [9.177, 6.105, 24.136], [5.681, 2.327, 22.747], [7.562, 8.164, 17.016], [6.058, 1.966, 15.683], [5.68, 6.104, 24.137], [9.179, 2.328, 22.745], [0.428, 4.809, 24.504], [3.831, 8.931, 20.805], [5.87, 5.21, 20.496], [5.57, 3.798, 19.064], [2.179, 7.574, 22.743], [2.021, 6.521, 18.912], [7.428, 8.694, 23.033], [9.913, 6.757, 15.791], [10.298, 3.987, 15.95], [0.956, 9.155, 16.273], [0.498, 0.975, 20.457], [9.1, 3.885, 18.767], [10.146, 9.837, 11.925], [4.248, 6.118, 17.496], [8.552, 5.187, 16.829], [9.268, 8.99, 19.003], [4.535, 0.37, 14.936], [6.052, 0.491, 12.331], [0.399, 6.274, 20.792], [1.082, 2.97, 15.084], [10.345, 8.348, 15.075], [7.408, 0.979, 20.623], [5.138, 9.775, 13.53], [4.649, 10.016, 10.393], [5.418, 4.764, 17.202], [7.631, 1.695, 14.413], [8.881, 0.862, 13.101], [6.745, 5.81, 18.428], [6.794, 0.244, 16.532], [6.618, 5.276, 15.854], [7.479, 3.712, 20.824], [0.482, 2.443, 18.798], [2.776, 10.316, 16.737]]}, "structure_after_r2SCAN": {"cell_angstrom": [10.5, 10.5, 30.0], "elements": "O Si O O O O O O O O O O O Si Si Si O O Si Si O O O O Si Si O Si Si O Si O Si O O O O Si O Si Si O O O Si O O O O O Si O O O O O O O Si O Si O Si O O Si Si Si Si O O O Hf O O Hf Hf O O O O O O O O O O O O Hf O O O Hf O Hf O O O O O O Hf O Hf O O Hf Hf Hf O O Hf O O O Hf Hf O O O O Hf O Hf Hf O Hf O Hf O Hf O O Hf Hf O O O Hf O O O Hf O O O O O O O Ce O O O O Nb Nb O Nb O Nb O Ce O O O O Ce Ce", "tags": "01100111000100001100110111110001100100111000001010010110000111100011001111121122222111212221111211212221112211212222112211212122112221122211121211111111111111111111111111", "positions_angstrom": [[9.02, 7.674, 6.32], [8.611, 6.626, 12.084], [3.358, 7.611, 10.857], [6.569, 7.898, 8.93], [5.704, 0.952, 7.972], [5.356, 7.968, 12.568], [9.475, 5.253, 12.24], [2.388, 2.006, 9.895], [7.184, 9.766, 6.382], [5.627, 4.313, 5.754], [6.888, 3.154, 7.639], [1.13, 3.505, 11.908], [9.786, 10.264, 6.28], [10.114, 6.482, 6.658], [3.222, 9.884, 6.6], [6.782, 3.162, 6.011], [9.557, 7.664, 12.903], [1.283, 8.524, 13.268], [4.653, 4.762, 7.02], [9.652, 3.538, 6.295], [5.641, 6.081, 10.624], [0.855, 7.208, 10.928], [3.261, 10.345, 8.152], [5.836, 2.064, 10.037], [7.885, 9.426, 15.636], [2.217, 6.624, 10.18], [2.139, 9.854, 10.432], [0.289, 8.35, 11.963], [9.175, 4.836, 8.917], [6.327, 1.685, 5.52], [5.993, 0.391, 6.448], [7.309, 10.132, 10.271], [3.489, 9.219, 11.12], [0.166, 2.249, 6.153], [3.303, 5.57, 6.595], [2.945, 3.801, 18.508], [5.41, 5.811, 7.986], [2.508, 6.942, 7.012], [2.944, 3.653, 14.175], [4.305, 3.776, 13.242], [7.809, 8.708, 9.635], [2.224, 7.022, 8.605], [3.272, 8.268, 6.52], [9.987, 6.098, 8.25], [8.67, 9.215, 6.811], [1.891, 0.118, 5.979], [8.393, 7.582, 10.709], [4.352, 3.371, 7.856], [5.504, 2.991, 13.937], [10.084, 5.055, 5.848], [0.534, 0.724, 6.683], [10.133, 4.343, 10.056], [1.067, 7.062, 6.301], [3.597, 9.758, 12.65], [4.69, 5.361, 12.994], [8.748, 9.251, 8.432], [8.274, 3.358, 5.439], [9.363, 3.619, 7.878], [5.638, 2.512, 8.445], [3.764, 3.21, 11.784], [5.957, 0.497, 10.6], [7.201, 6.222, 12.691], [10.064, 3.89, 11.578], [4.597, 10.316, 5.88], [0.81, 0.624, 8.312], [6.348, 6.304, 9.186], [2.436, 3.384, 10.871], [5.651, 6.412, 12.231], [2.168, 0.381, 9.202], [7.698, 5.417, 9.181], [9.145, 2.609, 11.747], [2.468, 4.989, 10.286], [8.232, 7.857, 18.658], [6.357, 8.7, 18.666], [2.726, 9.133, 18.475], [2.871, 0.954, 23.713], [4.649, 2.535, 18.882], [8.149, 9.097, 20.429], [4.62, 7.352, 24.145], [4.62, 10.159, 24.085], [8.119, 10.161, 24.093], [8.122, 2.103, 24.144], [4.621, 4.91, 24.09], [10.0, 6.537, 18.308], [4.624, 1.082, 20.358], [4.532, 3.81, 20.528], [9.861, 4.957, 22.137], [7.739, 3.118, 16.724], [9.87, 7.678, 22.329], [9.87, 0.956, 23.715], [6.369, 10.205, 22.132], [0.551, 1.43, 13.635], [6.957, 9.101, 14.312], [6.354, 10.339, 19.994], [1.148, 9.073, 20.515], [2.871, 6.204, 23.718], [9.361, 9.694, 14.853], [4.823, 6.299, 19.887], [9.86, 10.205, 22.131], [4.462, 8.821, 16.622], [8.118, 4.912, 24.099], [6.37, 4.956, 22.136], [6.372, 0.955, 23.717], [1.811, 1.702, 16.143], [8.059, 2.496, 18.74], [8.213, 6.463, 20.293], [4.62, 2.1, 24.143], [1.121, 3.541, 22.617], [2.928, 10.44, 20.064], [2.901, 5.189, 19.994], [2.868, 4.952, 22.135], [9.749, 1.364, 18.39], [4.622, 8.79, 22.614], [2.871, 2.426, 22.326], [6.371, 7.677, 22.332], [2.868, 10.201, 22.13], [4.435, 7.799, 18.443], [1.088, 7.793, 18.929], [1.118, 10.16, 24.083], [1.122, 7.352, 24.143], [3.179, 1.148, 18.28], [5.081, 3.103, 16.664], [1.121, 8.789, 22.613], [6.309, 1.313, 18.511], [8.121, 3.546, 22.62], [9.838, 10.499, 20.012], [8.122, 7.354, 24.146], [4.621, 3.541, 22.617], [1.084, 3.853, 20.374], [9.901, 5.207, 20.023], [1.122, 2.101, 24.142], [9.869, 6.206, 23.72], [6.373, 2.428, 22.331], [8.196, 8.171, 16.591], [6.505, 1.969, 15.466], [6.372, 6.205, 23.721], [9.871, 2.429, 22.329], [1.12, 4.91, 24.088], [4.519, 9.025, 20.386], [6.552, 5.308, 20.104], [6.248, 3.88, 18.706], [2.871, 7.675, 22.328], [2.699, 6.619, 18.515], [8.12, 8.795, 22.617], [10.41, 6.619, 15.353], [10.616, 3.811, 15.441], [1.407, 8.91, 16.116], [1.176, 1.068, 20.047], [9.749, 3.956, 18.355], [10.139, 9.732, 11.497], [4.885, 6.198, 17.112], [9.12, 5.184, 16.46], [9.925, 9.077, 18.582], [4.908, 0.396, 14.856], [6.144, 0.537, 12.246], [1.068, 6.375, 20.37], [1.348, 2.716, 14.653], [10.737, 8.326, 14.859], [8.079, 1.069, 20.247], [5.387, 9.759, 13.441], [4.712, 9.994, 10.339], [6.024, 4.829, 16.856], [7.984, 1.725, 14.146], [9.071, 0.751, 12.782], [7.394, 5.87, 18.026], [7.296, 0.259, 16.282], [7.179, 5.282, 15.469], [8.17, 3.815, 20.429], [1.128, 2.523, 18.406], [3.183, 10.299, 16.442]]}, "run_times": ["melt and quench of 2 cells with the learned potential PET-MAD, 64 runs (170 atoms): 2,594 to 6,460 s each on 4 vCPUs (AMD EPYC, Intel Xeon).", "r²SCAN relaxation, 128 runs (170 atoms): 470 to 13,228 s each on 16 vCPUs (AMD EPYC, Intel Xeon).", "HSE06 single point, 4 runs (170 atoms): 803 to 1,091 s each on 16 vCPUs (AMD EPYC)."]}